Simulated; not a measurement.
{"formula": "Ti2Fe4Ga3", "space_group": "P-3m1", "property": "relaxed structure and formation energy", "method": {"name": "r²SCAN", "program": "dft", "known_error": "On magnetic metals in our tests, it missed measured formation enthalpies by 0.08 eV per atom and volumes by 2% on average. Its competing phases and elements may have used any of our builds. Put on one zero, their energies agreed within 0.13 meV per atom in nine of ten, but about one magnetic run in fifty ended in another state."}, "notes": ["A learned potential took the relaxation's first steps, and DFT finished it. No distortion of lower symmetry was looked for, except any that an order of spins or orbitals brings, so the crystal may be unstable against one.", "The hull is built from a list of measured and predicted phases of these elements, in the same method. Most of those were relaxed by a learned potential and then loosely by DFT, which in a few left the potential's cell as it was.", "In our tests the cohesive energies of 22 transition metals missed by 0.4 eV per atom on average, and a compound carries its elements' errors in proportion.", "The states at the Fermi level are averaged over about 0.1 eV.", "A label such as Fe1 counts that element's sites, in the structure's order.", "The formation energy is relative to ω-Ti (lower in r²SCAN than its usual form), ferromagnetic bcc Fe and α-Ga.", "Our list of phases has no other structure of this formula, so none was compared.", "r²SCAN puts the magnetic metals Cr, Fe and Co too low in energy beside many of their compounds, so one that has been made can seem unstable, most of all where that element is among its competing phases. In our tests, the formation energies of CoSb, Co₂P, Zr₂Co, HfCo₂, FeGe, FeSi and Cr₃Si lay about 0.1 to 0.2 eV per atom above measured ones, but those of Pt's alloys with Cr or Fe (CrPt₃, FePt, FePt₃ and Fe₃Pt) lay about as far below.", "r²SCAN can give a metal moments that are too large, or that the real one lacks, and can choose the wrong order."], "caution": "Some of these results are doubtful; see the notes after them.", "values": {"formation_energy_eV_per_atom": -0.199, "energy_above_hull_meV_per_atom": 101, "cohesive_energy_eV_per_atom": 4.26, "band_gap_eV": 0.0, "states_at_fermi_level_per_eV_per_atom": 0.51, "unenhanced_sommerfeld_coefficient_mJ_per_K2_per_mol_of_atoms": 1.19, "density_g_per_cm3": 7.43, "volume_Å3_per_atom": 13.12, "magnetic_order": "antiferromagnetic", "kind_of_order_is_decided_in_this_method": true, "net_moment_μB_per_formula_unit": 0.0, "dimensions_of_bonding": 3, "is_polar": false, "nearest_neighbours_Å": {"Fe–Fe": 2.4, "Fe–Ga": 2.45, "Ti–Fe": 2.45}, "neighbours": {"Ti": "7 Fe (1 at 2.45, 3 at 2.57 and 3 at 2.63 Å) and 7 Ga (1 at 2.81, 3 at 2.91 and 3 at 2.94 Å)", "Fe1": "1 Fe at 2.40 Å, 4 Ga (3 at 2.50 and 1 at 2.65 Å) and 3 Ti at 2.63 Å", "Fe2": "4 Ti (1 at 2.45 and 3 at 2.57 Å), 4 Ga (1 at 2.45 and 3 at 2.55 Å) and 3 Fe at 2.90 Å", "Ga1": "8 Fe (6 at 2.55 and 2 at 2.65 Å) and 6 Ti at 2.94 Å", "Ga2": "4 Fe (1 at 2.45 and 3 at 2.50 Å), 3 Ga at 2.71 Å and 4 Ti (1 at 2.81 and 3 at 2.91 Å)"}, "lowest_mixture_of_other_formulas": [{"formula": "Fe3Ga", "space_group": "Pm-3m", "share_of_atoms": 0.395, "formation_energy_eV_per_atom": -0.126, "structure_is_from": "the Materials Project"}, {"formula": "Ti2Ga3", "space_group": "P4/m", "share_of_atoms": 0.309, "formation_energy_eV_per_atom": -0.507, "structure_is_from": "the Materials Project"}, {"formula": "Ti2Fe3Ga", "space_group": "P6_3/mmc", "share_of_atoms": 0.296, "formation_energy_eV_per_atom": -0.316, "structure_is_by_analogy": true}], "energy_above_that_mixture_meV_per_atom": 101}, "structure": {"cell": {"a": 4.205, "c": 7.709}, "sites": [["Ti", "2d", "1/3", "2/3", 0.2142], ["Fe", "2c", 0, 0, 0.3443], ["Fe", "2d", "1/3", "2/3", 0.8969], ["Ga", "1a", 0, 0, 0], ["Ga", "2d", "1/3", "2/3", 0.5787]], "relaxed_in": "r²SCAN", "before_relaxation": {"source": "a calculated one from the Alexandria database", "space_group": "P-3m1", "cell": {"a": 4.154, "c": 7.65}, "sites": [["Ti", "2d", "1/3", "2/3", 0.2119], ["Fe", "2c", 0, 0, 0.3428], ["Fe", "2d", "1/3", "2/3", 0.8938], ["Ga", "1a", 0, 0, 0], ["Ga", "2d", "1/3", "2/3", 0.5755]]}}, "notes_on_the_results": {"notes": ["In its magnetic order, a distortion strains the crystal by up to 0.8% and shifts atoms by up to 0.08 Å, which is averaged out in the structure that is given."]}, "run_times": {"relaxation_and_ground_state": ["The learned potential PET-OMat, first guess at the structure, which DFT may not use (9 atoms): 8 s on 4 vCPUs (Intel Xeon).", "r²SCAN single point, 7 runs (9 atoms, spin-polarised): from 24 s (108 k-points) to 76 s (405 k-points, light settings) on 4 vCPUs (AMD EPYC), summing to 6.0 min.", "r²SCAN relaxation, 7 runs (spin-polarised): from 12 s (9 atoms, 375 k-points, 7 steps) to 87 s (36 atoms, 90 k-points, 7 steps) on 16 vCPUs (AMD EPYC), summing to 3.9 min.", "r²SCAN single point, 10 runs (9 atoms, light settings): from 11 s (405 k-points) to 26 s (405 k-points, spin-polarised) on 4 vCPUs (AMD EPYC), summing to 3.0 min.", "r²SCAN single point, 18 runs (spin-polarised): from 9 s (18 atoms, 225 k-points, light settings) to 1.9 min (36 atoms, 288 k-points) on 16 vCPUs (AMD EPYC), summing to 6.8 min.", "r²SCAN relaxation (9 atoms, 375 k-points, spin-polarised, 7 steps): 2.0 min on 16 vCPUs (AMD EPYC).", "r²SCAN single point with band energies (18 atoms, 576 k-points, bands at 282 k-points, spin-polarised): 91 s on 16 vCPUs (AMD EPYC).", "Together these used 4.4 vCPU-hours."]}}